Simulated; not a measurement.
{"formula": "Na6IF12", "space_group": "R-3", "property": "a calculation that gave no result", "of": {"calculation": "magnetocrystalline anisotropy", "settings": {"functional": "r2SCAN", "self-consistent": false}}, "method": {"name": "magnetocrystalline anisotropy, for the crystal as relaxed in r²SCAN", "program": "dft"}, "notes": ["The remaining notes are on the crystal's structure and ground state.", "Without a U, r²SCAN can turn an insulating oxide or halide with moments into a metal.", "r²SCAN can give a metal moments that are too large, or that the real one lacks, and can choose the wrong order."], "caution": "The crystal's structure or ground state is in some doubt; see the notes after the results.", "structure": {"cell": {"a": 9.977, "c": 9.764}, "sites": [["Na", "18f", 0.0013, 0.2233, 0.6155], ["I", "3a", 0, 0, 0], ["F", "18f", -0.001, 0.2202, 0.3872], ["F", "18f", 0.0033, 0.1589, 0.8851]], "relaxed_in": "r²SCAN", "starting_structure": "a calculated one from the Alexandria database"}, "ground_state": {"method": "r²SCAN", "program": "dft", "energy_above_hull_meV_per_atom": 108, "magnetic_order": "ferromagnetic", "kind_of_order_is_decided_in_this_method": false}, "notes_on_the_results": {"notes": ["The anisotropy is not settled, since the spins' response to spin–orbit coupling could not be solved.", "The remaining notes are on the crystal's structure and ground state.", "The magnetic order is undecided, since a rougher run with opposed spins, which are slight within the atomic spheres, ended near or below parallel spins and wasn't followed up.", "The ground state's Fermi level lies about 0.1 eV below a gap of about 4.3 eV, with 1 hole between them for every 19 atoms."]}, "run_times": {"this_calculation": ["r²SCAN single point with force-theorem magnetic anisotropy, stopped by an error (19 atoms, 160 k-points, spin-polarised): 26 s on 16 vCPUs (AMD EPYC)."]}}